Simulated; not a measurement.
{"formula": "PmTh2Pd", "space_group": "Cmcm", "property": "vacancy", "of": {"defect": "Pm vacancy", "ends_as": "Th on Pm's site beside a vacancy of Th", "charge": 0}, "method": {"name": "r²SCAN supercell, relaxed in a fixed cell", "program": "our DFT code", "known_error": "In 25 pure metals the vacancy's energy was 0.3 eV from the measured one on average and up to 1.1 eV off; no alloy or metallic compound was checked, and of magnetic compounds only two oxides, whose O vacancies were 0.3 and 0.9 eV too high."}, "notes": ["It is in a supercell of 48 atoms that repeats every 11.2 Å.", "The 4f electrons of Pm are held in the core, so their moments are left out, and their number can't change beside a vacancy.", "In the compound the chemical potential of Pm is at most its element's, and wherever it is lower, the vacancy costs less by as much.", "The values leave out spin–orbit coupling.", "The remaining notes are on the crystal's structure and ground state.", "Pm is calculated as trivalent, with its 4f electrons held in the core, so their moment and levels are left out. Its PAW file is pslibrary's, regenerated with an added f projector that was set by agreement with VASP.", "The ground state's values with spin–orbit coupling are our DFT code's without it, plus the changes that VASP finds in r²SCAN, since our DFT code can't add it with our PAW files that hold 4f electrons in the core."], "structure": {"cell": {"a": 3.744, "b": 11.933, "c": 10.335}, "sites": [["Pm", "4c", 0, 0.0825, 0.25], ["Th", "8f", 0, 0.3645, 0.0504], ["Pd", "4c", 0, 0.7884, 0.25]], "relaxed_in": "r²SCAN", "starting_structure": "a calculated one from the Alexandria database"}, "values": {"formation_energy_with_its_atom_put_in_its_element_eV": 2.32, "the_same_with_no_atom_moved_eV": 2.93, "element_as": "double hcp Pm (space group P6_3/mmc)", "change_of_net_moment_without_4f_moments_muB": 0.0}, "ground_state": {"method": "r²SCAN", "program": "our DFT code", "energy_above_hull_meV_per_atom": 36, "magnetic_order_without_4f_moments": "none"}, "notes_on_the_results": {"notes": ["Relaxing moves the nearest atoms: 3 Pd by 0.06 Å inwards on average; 4 Th by 0.03 Å inwards on average. One Th atom moves into the empty site and leaves its own, so the defect is an antisite beside a vacancy of Th. The distances that shorten by 0.4 Å or more, to under 3.6 Å, are 1 Pd–Th from 5.46 to 3.03 Å and 1 Pd–Th from 6.62 to 3.05 Å.", "A learned potential (PET-OMat) gave DFT its first guess, and found no other low minimum by pushing the atoms around this vacancy. The potential also relaxed nearby atoms of other elements into the empty site. Only its lowest result was a further starting structure for DFT, with one Th moved in from 3.8 Å away. That led to the lowest form. A form with the site still empty could persist behind a barrier, which wasn't calculated. Such a search can miss a still lower form. Also relaxed: the same site from its first guess, 0.54 eV higher (its largest move is Pd's 0.15 Å)."]}, "run_times": {"this_property": ["The learned potential PET-OMat, relaxations of a supercell with a vacancy (47 atoms, 1 defect position): 19 s on 16 vCPUs (AMD EPYC).", "Our DFT code, r²SCAN relaxation in a fixed cell (47 atoms, 16 k-points, 4 steps): 36 s on 16 vCPUs (AMD EPYC).", "Our DFT code, r²SCAN single point, 5 runs: from 9 s (8 atoms, 750 k-points) to 2.0 min (47 atoms, 5×5×5 k-mesh) on 16 vCPUs, summing to 6.1 min.", "Our DFT code, r²SCAN single point (8 atoms, 96 k-points): 26 s on 4 vCPUs (Intel Xeon).", "Our DFT code, r²SCAN relaxation in a fixed cell, 2 runs (16 k-points): 3.2 min (47 atoms, 5 steps) and 4.8 min (48 atoms, 4 steps) on 16 vCPUs (Intel Xeon).", "Our DFT code, r²SCAN single point, 3 runs (47 atoms): from 14 min (16 k-points, spin-polarised) to 21 min (5×5×5 k-mesh) on 16 vCPUs (Intel Xeon), summing to 52 min.", "Together these used 18 vCPU-hours.", "Its runs, timed or not, include those on the perfect crystal, but not any shared ones behind its element's energy.", "Besides those, the learned potential PET-OMat, relaxations with an atom of another element moved into the empty site: 4 min on 16 vCPUs (AMD EPYC), for 64 vacancies at once."]}}